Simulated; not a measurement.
{"formula": "SrCaF5", "space_group": "P4/mmm", "property": "optical response and colour of a metal", "method": {"name": "r²SCAN", "program": "dft", "known_error": "In our tests on 21 metals, its reflectance near 633 nm missed the measured one by 4 percentage points in the median, but by 19 to 28 in copper, TiN and AuAl₂, and in an earlier test by 38 in VN."}, "notes": ["The spectrum is that of independent particles, without local fields or spin–orbit coupling. The free electrons' damping isn't calculated, but taken as 0.1 eV. The transitions between bands are smeared by 0.1 eV, and their lifetimes, which would smooth peaks and dips, are left out.", "A reflectance is a flat surface's at normal incidence, and the colour is that of its mirror reflection in daylight. They and ε are means over polarisations. The film is free-standing and has that mean ε, and the sunlight is AM1.5G. The sphere is far smaller than the wavelength, and a value for a range is a mean over photon energy.", "These are the figures of the magnetic order that is given, and can change much with that order. The plasma energy and colour can be far off if the moments are false.", "The remaining notes are on the crystal's structure and ground state.", "r²SCAN can give a metal moments that are too large, or that the real one lacks, and can choose the wrong order."], "caution": "Some of these results are doubtful; see the notes after them.", "values": {"unscreened_plasma_energy_of_free_electrons_eV": null, "polarisation_of_plasmon_and_onset": "none, as they are those of the mean ε", "lowest_plasmon_eV": null, "interband_onset_eV": null, "reflectance_percent": {"450 nm": 1, "550 nm": 15, "633 nm": 19, "650 nm": 18}, "permittivity_at_633_nm": {"ε1": -0.24, "ε2": 1.5}, "interband_ε2": {"0.5 eV": 12, "0.75 eV": 6.0, "1 eV": 4.6, "1.25 eV": 3.2, "1.5 eV": 3.0, "2 eV": 1.2, "3 eV": 0.09, "5 eV": 0.0}, "plasmonic_quality_−ε1/ε2_at_633_nm": 0.16, "colour_CIELAB": {"L*": 43, "a*": 3, "b*": 56, "C*": 56}, "sunlight_absorbed_by_an_opaque_piece_percent": 82, "daylight_through_a_10_nm_film_percent": 96, "width_of_hyperbolic_range_eV": 0.1, "absorption_of_a_small_sphere_in_water_um2_per_um3": {"400 to 700 nm": 7.1, "700 to 1350 nm": 16}, "mean_interband_ε2_from_800_to_2500_nm": 5.3}, "structure": {"cell": {"a": 3.925, "c": 5.961}, "sites": [["Sr", "1a", 0, 0, 0], ["Ca", "1d", 0.5, 0.5, 0.5], ["F", "1c", 0.5, 0.5, 0], ["F", "4i", 0, 0.5, 0.2773]], "relaxed_in": "r²SCAN", "starting_structure": "a calculated one from the Alexandria database"}, "ground_state": {"method": "r²SCAN", "program": "dft", "energy_above_hull_meV_per_atom": 88, "magnetic_order": "ferromagnetic", "kind_of_order_is_decided_in_this_method": false}, "notes_on_the_results": {"notes": ["In this method it is a semimetal, whose few free carriers depend on how the Fermi level is smeared. Their plasma energy comes out about 0.5 eV, which is too rough to count as a value, and the plasmon gets none either.", "Up to 8 eV, the mean ε₂ of the transitions between bands has a local peak of 12 at 0.5 eV. It is already over 1 at 0.3 eV, the lowest energy that is looked at, so no onset is given. But it falls under 1 higher up. Counting only energies below 5 eV, it stays there longest from 2.03 eV, and that stretch ends at 10.47 eV.", "At 633 nm, by axis, ε is 0.26 + 0.66i across c and −1.3 + 3.1i along c. Depending on the polarisation, it reflects 10% across c and 36% along c, a contrast of 26 points.", "Between 0.5 and 5 eV, a small sphere of it in water absorbs with its most prominent peak at 2.00 eV, where its cross-section for each volume is 21 μm² per μm³ and ε is −1.4 + 2.6i for the polarisation that absorbs most. The sphere's plasmon needs ε₁ near −3.5 and a small ε₂.", "From 2.14 eV to 2.24 eV the crystal is hyperbolic: ε₁ is negative for one polarisation and positive for another, and in both larger in size than ε₂. The loss matters least at 2.20 eV, where ε is 0.88 + 0.09i across c and −0.81 + 0.75i along c. Its lower end is set by the negative ε₁, and just beyond it ε is −1.2 + 1.2i along c. Its upper end is set by the negative ε₁, and just beyond it ε is −0.55 + 0.55i along c.", "The remaining notes are on the crystal's structure and ground state.", "The magnetic order is undecided, since the lowest states are too close to rank with confidence.", "The crystal's carriers and moments are those of holes in its anions' p bands. A functional without exact exchange spreads such holes too far, and so can a hybrid on the same symmetric structure. A real crystal would probably trap them, on single anions or in bonds between two, and not be a magnetic metal."]}, "run_times": {"this_property": ["r²SCAN single point with independent-particle optics (7 atoms, 972 k-points, 486-point k-mesh for the optics, 68 bands, k·p interpolation between the k-points, spin-polarised): 65 s on 4 vCPUs (AMD EPYC)."]}}